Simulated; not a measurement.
{"formula": "Sr2NiPd3Ga4", "space_group": "P-4m2", "property": "plasma frequency and Fermi velocity", "method": {"name": "r²SCAN", "program": "The DFT code and BoltzTraP2 26.3.1", "known_error": "In our tests on 28 metals, its plasma frequencies missed the measured ones by 13% in the median and were mostly too high, most of all in the magnets Fe and FeSn, at 1.7 and 2.6 times the measured."}, "notes": ["BoltzTraP2 interpolated the bands from 270 irreducible k-points. The sums over the Fermi surface are at 300 K, without spin–orbit coupling. The plasma frequency is Drude's, unscreened. All electrons are taken to have one mean free path λ, which isn't calculated. Correlations that make electrons heavier are left out."], "values": {"plasma_frequency_eV": 4.87, "rms_fermi_velocity_1e5_m_per_s": 5.94, "resistivity_times_mean_free_path_1e-16_ohm_m2": 12.8, "lowest_plasma_frequency_eV": 3.58, "highest_plasma_frequency_eV": 5.41, "resistivity_times_mean_free_path_along_best_axis_1e-16_ohm_m2": 10.2, "resistivity_times_mean_free_path_along_worst_axis_1e-16_ohm_m2": 27.1}, "structure": {"cell": {"a": 4.402, "c": 10.032}, "sites": [["Sr", "2g", 0, 0.5, 0.2418], ["Ni", "1a", 0, 0, 0], ["Pd", "1b", 0.5, 0.5, 0], ["Pd", "2g", 0, 0.5, 0.6315], ["Ga", "1c", 0.5, 0.5, 0.5], ["Ga", "1d", 0, 0, 0.5], ["Ga", "2g", 0, 0.5, 0.8876]], "relaxed_in": "r²SCAN", "starting_structure": "a calculated one from the Alexandria database"}, "ground_state": {"method": "r²SCAN", "program": "dft", "energy_above_hull_meV_per_atom": 46, "magnetic_order": "none"}, "notes_on_the_results": {"notes": ["The plasma frequency is 5.41 eV in the ab plane and 3.58 along c, with a root mean square of 4.87. On their own k-mesh, these sums have 0.50 states per eV and atom at the Fermi level.", "The resistivity times λ is 10.2 × 10⁻¹⁶ Ω m² in the ab plane and 27.1 along c, with a harmonic mean of 12.8."]}, "run_times": {"this_property": ["r²SCAN single point with band energies (10 atoms, 256 k-points, bands at 50 k-points): 31 s on 4 vCPUs (AMD EPYC).", "r²SCAN single point with band energies, 4 runs (10 atoms, 256 k-points): from 17 s (bands at 126 k-points) to 40 s (bands at 320 k-points) on 16 vCPUs (AMD EPYC), summing to 1.9 min.", "BoltzTraP2, band interpolation and Boltzmann transport, 3 runs (10 atoms, 10 bands): from 6 s (270 irreducible k-points) to 7 s (126 irreducible k-points) on 4 vCPUs (AMD EPYC), summing to 20 s.", "Together these used 33 vCPU-minutes."]}}